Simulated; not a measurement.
{"formula": "GdRhSi", "space_group": "Pnma", "property": "Mössbauer parameters", "of": {"nucleus": "155Gd"}, "method": {"name": "r²SCAN", "program": "dft", "known_error": "In our tests its isomer shifts missed 17 measured ones by 0.02 mm/s on average, of a range of 0.7."}, "notes": ["The parameters are for atoms at rest. Velocities are for the γ ray of 86.5 keV. The coupling is eQVzz, for the ground level's tabulated quadrupole moment Q of +1270 mb (Stone, IAEA, INDC(NDS)-0833, 2021).", "The isomer shift is against a source in SmPd₃, from the density at the nucleus by a straight line that is fitted to the measured shifts of 17 sites. Thirteen of those sites are in closely related silicides, and none is in an oxide. In our tests on three metals, Vzz was 0.4 to 1.6 times the measured one.", "Spin–orbit coupling is left out, which can move the gradients at and beside Gd. In our tests it moved some heavy elements' by next to nothing, and Bi's in Bi₂Se₃ by over half.", "The gradients are those of the magnetic state, whose order, uneven filling of the orbitals or slight distortion can give a site a gradient or an asymmetry that the structure's symmetry forbids.", "A range runs over a site's atoms, which the magnetic state makes differ.", "The remaining notes are on the crystal's structure and ground state.", "r²SCAN can choose the wrong magnetic order in a metal."], "caution": "The crystal's structure or ground state is in some doubt; see the notes after the results.", "structure": {"cell": {"a": 7.032, "b": 4.288, "c": 7.253}, "sites": [["Gd", "4c", 0.0066, 0.25, 0.1841], ["Rh", "4c", 0.3519, 0.25, 0.9293], ["Si", "4c", 0.1988, 0.25, 0.6048]], "relaxed_in": "r²SCAN", "starting_structure": "a calculated one from the Open Quantum Materials Database"}, "values": {"sites": {"Gd": {"isomer_shift_mm_per_s": 0.34, "quadrupole_coupling_mm_per_s": {"from": 2.87, "to": 3.07}, "Vzz_1e21_V_per_m2": {"from": 6.52, "to": 6.98}, "asymmetry": {"from": 0.3, "to": 0.32}, "Vzz_axis": "towards a neighbouring Si"}}}, "ground_state": {"method": "r²SCAN", "program": "dft", "energy_above_hull_meV_per_atom": 16, "magnetic_order": "antiferromagnetic", "kind_of_order_is_decided_in_this_method": false}, "notes_on_the_results": {"notes": ["No hyperfine field is given, since in our tests at Eu and Gd its contact part was 3 to 8 times the whole measured field.", "The remaining notes are on the crystal's structure and ground state.", "Another structure of this formula, one built by analogy with a form of GdCoSi, in space group P4/nmm, lies 7 meV per atom below the crystal.", "The magnetic order is undecided, since the lowest states are too close to rank with confidence."]}, "run_times": {"this_property": ["r²SCAN single point with electric field gradients, 2 runs (24 atoms, spin-polarised): 3.0 min (216 k-points) and 5.0 min (440 k-points) on 16 vCPUs (AMD EPYC)."]}}